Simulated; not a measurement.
{"formula": "Sc6As2Te3Se", "space_group": "C2/m", "property": "band gap", "method": {"name": "HSE06, without phonons or spin–orbit coupling, but for the values that name the coupling", "program": "dft", "known_error": "In our tests HSE06 closed several narrow gaps, of up to 0.3 eV, and an optical one of 0.75 eV. A zero can also be false where the real crystal has a lower symmetry."}, "notes": ["The calculation keeps the crystal's symmetry, so it could miss a gap that needs orbitals or charges to order, or atoms to pair."], "values": {"band_gap_eV": 0.0, "band_gap_with_spin_orbit_eV": 0.0}, "structure": {"cell": {"a": 17.61, "b": 3.985, "c": 8.103, "beta": 104.63}, "sites": [["Sc", "4i", 0.1622, 0, 0.6098], ["Sc", "4i", 0.1756, 0, 0.0629], ["Sc", "4i", 0.4893, 0, 0.265], ["As", "4i", 0.3331, 0, 0.1661], ["Te", "2a", 0, 0, 0], ["Te", "4i", 0.3352, 0, 0.6656], ["Se", "2c", 0, 0, 0.5]], "relaxed_in": "r²SCAN", "starting_structure": "a calculated one from the Alexandria database"}, "ground_state": {"method": "r²SCAN", "program": "dft", "energy_above_hull_meV_per_atom": 39, "band_gap_eV": 0.0, "band_gap_with_spin_orbit_eV": 0.0, "magnetic_order": "none"}, "notes_on_the_results": {"notes": ["When HSE06 is made self-consistent with spin–orbit coupling, there is still no gap."]}, "run_times": {"this_property": ["HSE06 single point with band energies (12 atoms, 80 k-points, bands at 11 k-points): 51 s on 16 vCPUs (AMD EPYC).", "r²SCAN+SOC single point with band energies (12 atoms, 108 k-points, with a search for the band edges over many further k-points): 17 s on 16 vCPUs (AMD EPYC).", "HSE06+SOC single point with band energies (12 atoms, 80 k-points, bands at 3 k-points): 5.0 min on 32 vCPUs (AMD EPYC).", "Together these used 3.0 vCPU-hours."]}}